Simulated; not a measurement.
{"formula": "CaYAgS3", "space_group": "Cmcm", "property": "refractive index and optical absorption", "method": {"name": "r²SCAN by independent particles, moved to HSE06's gap, without excitons, local fields, phonons or spin–orbit coupling", "program": "dft", "known_error": "In our tests on 54 crystals with direct gaps over 1.2 eV, it missed the refractive index measured below the gap by 3% on average, while Abbe numbers were about a quarter too high, and absorption near the edge was often only half the measured."}, "notes": ["The onsets share the error of HSE06's gap. In our tests on 80 compounds of Cu or Ag, HSE06 missed the measured gap by 0.35 eV on average, and was usually too narrow.", "Coordinates of k are in the reciprocal axes of the conventional cell.", "The remaining notes are on the crystal's structure and ground state.", "r²SCAN puts Cu's and Ag's filled d levels too high, so such a compound's gap is typically 0.6 to 1.1 eV too narrow, and can close."], "structure": {"cell": {"a": 3.939, "b": 12.929, "c": 10.362}, "sites": [["Ag", "4c", 0, 0.4788, 0.25], ["Ca", "4c", 0, 0.7569, 0.25], ["Y", "4a", 0, 0, 0], ["S", "4c", 0, 0.0999, 0.25], ["S", "8f", 0, 0.3588, 0.0637]], "relaxed_in": "r²SCAN", "starting_structure": "a calculated one from the Alexandria database"}, "values": {"refractive_index_at_long_wavelengths": 2.46, "electronic_permittivity": 6.03, "refractive_index_at_589_nm": 2.61, "refractive_index_at_589_nm_by_polarisation": {"along a": 2.63, "along b": 2.6, "along c": 2.58}, "birefringence_at_long_wavelengths": 0.041, "birefringence_at_589_nm": 0.045, "abbe_number": 12, "onset_of_direct_absorption_at_1_per_μm_eV": 2.94, "onset_above_band_gap_eV": 0.37, "onset_of_direct_absorption_at_10_per_μm_eV": 3.8, "direct_absorption_at_589_nm_per_μm": 0, "efficiency_of_an_ideal_solar_cell_0.5_μm_thick_by_direct_absorption_percent": 4.7}, "ground_state": {"method": "r²SCAN", "program": "dft", "energy_above_hull_meV_per_atom": 87, "magnetic_order": "none"}, "notes_on_the_results": {"notes": ["Every transition is moved up by 0.58 eV, which makes the least direct gap 2.82 eV, as in HSE06. The band gap in HSE06 is 2.57 eV, and without phonons nothing is absorbed between the two.", "The transition across r²SCAN's least direct gap, at a point near k = (0, 0.67, 0), is weak: its Kane energy 2|p|²/m is 0.25 eV, as a mean over polarisations (0.00 along a, 0.00 along b and 0.75 along c). The first transition at that point whose mean Kane energy is 1 eV or more lies 1.29 eV higher.", "Some polarisation reaches 1 per μm at 2.83 eV, and at 3.14 eV all of them do, a spread of 0.31 eV. By axis, it is first reached at 2.94 eV along a, 3.14 eV along b and 2.83 eV along c. In between, the strongest absorption falls back to 1.8 per μm, at 2.96 eV.", "Up to 10 eV, the mean ε₂, smoothed by 0.1 eV, has peaks of 9.8 at 4.6 eV and 9.0 at 5.4 eV.", "Sunlight (AM1.5G) offers 5.4 mA/cm² above the band gap of 2.57 eV, of which a film 500 nm thick on a mirror, with no reflection at its front, absorbs 2.3 by direct transitions. With only the radiative loss of a perfect absorber with that gap, a film's efficiency would be 4.7%."]}, "run_times": {"this_property": ["HSE06 single point with band energies (12 atoms, 48 k-points, bands at 2 k-points): 14 s on 16 vCPUs (AMD EPYC).", "r²SCAN single point with independent-particle optics (12 atoms, 80 k-points, 40-point k-mesh for the optics, 128 bands, k·p interpolation between the k-points): 45 s on 4 vCPUs (AMD EPYC).", "r²SCAN single point with independent-particle optics (12 atoms, 80 k-points, 1 k-point for the optics, 41 empty bands): 12 s on 4 vCPUs (AMD EPYC).", "Together these used 7.5 vCPU-minutes."]}}